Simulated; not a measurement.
{"series": "S in place of N at the dislocations of GaN", "what_changes": "the dislocation", "about": "These values are gathered from the members' own records, and the series may have further members that aren't given here. A pair of members is compared in the methods that have both. The methods disagree on it if two put it in opposite orders, each by more than any stated margin, and it's otherwise too close to tell if one is within that margin. Signs are counted likewise. A percentage is null where the mean size is within the margin. Agreement between methods doesn't show that they're right.", "quantities": [{"quantity": "the binding energy at the best place found, with the Fermi level at mid-gap unless a note says otherwise, in eV (positive for attraction)", "methods_and_checks": ["Plane-wave PAW DFT, on periodic arrays of dislocations 1 to 4 nm apart. r²SCAN relaxed the structures, and the other methods are single points. This kind of calculation missed its small check against measurements. In Si, r²SCAN binds neutral O 44% and neutral B 90% more strongly than measured, and neutral Au 53% more weakly, though measurements average over sites. A weaker check of sites, mostly against images of nitride alloys, passed with 9 of 10: in eight cases in GaN, AlN and diamond (four from one experiment) r²SCAN puts the solute on the observed side of the core, as its size alone would, and in GaN it picks the dislocation that gathers more Al, but not the one that gathers more Mg. Binding energies in other hosts, and the charge levels, are unchecked."], "members": [{"member": "perfect basal screw dislocation (shuffle set)", "note": "Its charge is +1 at the core and +1 in the perfect crystal.", "r²SCAN": 0.93, "HSE06": 0.98, "dielectric-dependent r²SCAN hybrid": 0.98}, {"member": "threading edge (a-type) dislocation (5/7 ring)", "note": "Its charge is +1 at the core and +1 in the perfect crystal. Its Fermi level is 51% of the way up the gap.", "r²SCAN": 1.67, "HSE06": 1.7, "dielectric-dependent r²SCAN hybrid": 1.77}, {"member": "threading edge (a-type) dislocation (8 ring)", "note": "Its charge is +1 at the core and +1 in the perfect crystal. Its record lists doubts.", "r²SCAN": 2.04, "HSE06": 2.02, "dielectric-dependent r²SCAN hybrid": 2.0}, {"member": "threading screw (c-type) dislocation", "note": "Its charge is +1 at the core and +1 in the perfect crystal.", "r²SCAN": 1.81, "HSE06": 1.84, "dielectric-dependent r²SCAN hybrid": 1.88}, {"member": "threading mixed (a+c) dislocation", "note": "Its charge is +1 at the core and +1 in the perfect crystal. Its record lists doubts.", "r²SCAN": 1.92, "HSE06": 1.99, "dielectric-dependent r²SCAN hybrid": 2.1}], "agreement": {"margin": 0.03, "all methods": {"on_each_member's_sign": {"agree": 5, "disagree": 0}, "on_each_pair's_order": {"agree": 9, "disagree": 1}}, "HSE06 against r²SCAN": {"on_each_member's_sign": {"agree": 5, "disagree": 0}, "on_each_pair's_order": {"agree": 9, "disagree": 0, "too_close_to_tell": 1}, "mean_difference": 0.032, "mean_absolute_difference_as_percent_of_the_mean_size": 2.4, "mean_absolute_difference_in_changes_between_members_as_percent_of_their_mean_size": 8.1}, "dielectric-dependent r²SCAN hybrid against r²SCAN": {"on_each_member's_sign": {"agree": 5, "disagree": 0}, "on_each_pair's_order": {"agree": 9, "disagree": 1}, "mean_difference": 0.072, "mean_absolute_difference_as_percent_of_the_mean_size": 5.3, "mean_absolute_difference_in_changes_between_members_as_percent_of_their_mean_size": 19.8}}}]}